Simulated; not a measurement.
{"property": "XPS core-level shifts at a defect", "host": "α-Al₂O₃", "formula": "Al2O3", "space_group": "R-3c", "defect": "an interstitial C", "symbol": "C_i(+4)", "charge": 4, "series": ["Core-level shifts of C in α-Al₂O₃", "Core-level shifts of the host's atoms around an interstitial guest in α-Al₂O₃"], "method": "Every value is calculated by DFT, and not measured, in the plane-wave PAW program VASP 6.6.1. The cell has 190 sites, on a lattice from r²SCAN in our DFT code, with one mean-value k-point, a cutoff of 410 eV and the PAW files Al_GW, C and O. The start is the lowest state of this charge in an earlier search of many sites, shapes and spins, in r²SCAN and HSE06. Its relaxation is in the meta-GGA r²SCAN, as a closed shell. That state's bonds, charges and core levels are used to choose at most three atoms, within 5.5 Å of the defect. On that structure, r²SCAN, the screened hybrid HSE06 and the GGA PBEsol give each one's binding energy as the difference of two total energies (ΔSCF), without and with a whole core hole. Its electron leaves the cell, the valence electrons relax, and the atoms and the other core electrons are held. The hole has no spin, and there is no spin–orbit coupling. Such an energy holds a constant of the PAW file, so only its shift is given, from a reference in the same supercell. Our own code aligns each cell with the perfect one by its far atoms' core levels, and takes out the potential of a charged defect's images, as Kumagai and Oba's point charges (Phys. Rev. B 89, 195205) in the crystal's calculated static permittivity. Bader charges are from critic2, with the smooth valence density summed in the whole density's basins, so they can differ from all-electron ones. The warm-ups start from neutral atoms' density, which in a charged cell draws a harmless warning from VASP's mixer (BRMIX).", "definitions": "A positive shift is to a higher binding energy. It's that between two peaks of one sample, with one Fermi level, in the limit of few defects. A defect that moves the Fermi level also moves all the peaks together, which isn't counted. A charged defect's own potential is counted, with no screening by free carriers or by a nearby defect of the other sign. The initial-state part is from the Kohn–Sham core level in the ground state, and the screening part is the rest, which is negative where the electrons screen the hole better than at the reference. The final state is the one that an SCF with a closed shell reached, and there are no satellites, widths or intensities. Few atoms lie beside a dilute defect, so a shift doesn't show that its peak could be seen. A small v is a vacancy.", "lab_check": "This method missed its lab check, whose mark was a mean miss of 25%. On 36 shifts of a host's atom with one or two known bonds changed, r²SCAN's mean miss was 0.63 eV, or 56% of the measured shifts' mean size (59% in HSE06 and 52% in PBEsol). Of the 34 that were measured at 0.3 eV or more, it gave 33 the right sign and 1 almost no shift, but it gave the smaller shift of Si–H in silicon the wrong sign. All are lines of O, C, Si, Ge or As, so no metal's line was checked, and none was measured at a lone defect in a bulk crystal. They are of the same bond at a surface, at an interface or in a film, where its strain, screening and charge differ. Our shift was too large in 13 of the 14 where our defect was charged (mostly O–H), and too small in 15 of the 22 where it was neutral. On 6 shifts between two forms of a guest, mostly in heavily doped or implanted samples, r²SCAN's mean miss was 2.55 eV (89%), with every sign right. Most of that miss is from two shifts in SiO₂ between forms of opposite charge, which it made about 2.5 times too large.", "known_error": "In our tests in r²SCAN, a cell about twice as large moved 35 shifts at 16 charged defects by a mean 0.02 eV (1.5% of their mean size) and at most 0.08, and 12 shifts at 6 neutral ones by a mean 0.04 eV (6%) and at most 0.15, at a deep defect in silicon. A cutoff of 600 eV with harder PAW files for the light elements moved 20 shifts by a mean 0.01 eV (0.7%). Like atoms' core levels in the perfect cells differ by up to 0.04 eV, and mostly by under 0.01, so a shift of under 0.1 eV means little. Searching 47 defects again, with three times the random moves, found a state that was over 0.1 eV lower at 5 of their 154 stable charges (3%), all in oxides.", "notes": ["In the search for starts, the same atoms had a lower state as another defect, so this one is metastable.", "In our tests on a few gas molecules, the frozen core of this PAW file for Al put two Al 2p shifts a mean 0.15 eV (12%) off all-electron ΔSCF's in PySCF."], "lines": [{"line": "C 1s", "atom": "C1", "which": "the defect's own C", "neighbours_in_r²SCAN": "4 O at 1.37 to 1.43 Å and 2 Al at 2.18 to 2.24 Å", "Bader_charge_in_r²SCAN_e": 2.1, "against": "the line of C_Al(+1) in the same crystal", "note": "With the hole in the reference the lowest empty level lies only 0.16 eV in r²SCAN and 0.14 eV in PBEsol above the highest filled one, at this k-point. So some charge may have fallen towards that hole, or another final state may lie close by, and this shift is less sure.", "shift_eV": {"r²SCAN": 2.23, "HSE06": 1.95, "PBEsol": 2.35}, "agreement_between_methods": "The three methods agree on the sign. They span 0.40 eV, or 18% of their mean size.", "parts_in_r²SCAN_eV": {"initial_state": 1.98, "screening": 0.25}, "alignment_and_images_included_in_r²SCAN_eV": 1.12, "reference_sites_in_r²SCAN": [{"neighbours": "3 O at 1.30 Å", "Bader_charge_e": 2.31}]}, {"line": "O 1s", "atom": "O5", "which": "the O whose bonds the defect changes most, or one of several such, which is on or near a site of its own, 1.4 Å from the nearest part of the defect", "neighbours_in_r²SCAN": "1 C at 1.43 Å and 3 Al at 1.93 to 2.16 Å", "Bader_charge_in_r²SCAN_e": -1.4, "against": "the line of O in the perfect crystal", "shift_eV": {"r²SCAN": 3.68, "HSE06": 3.72, "PBEsol": 3.56}, "agreement_between_methods": "The three methods agree on the sign. They span 0.16 eV, or 4% of their mean size.", "parts_in_r²SCAN_eV": {"initial_state": 3.86, "screening": -0.18}, "alignment_and_images_included_in_r²SCAN_eV": 1.4, "reference_sites_in_r²SCAN": [{"neighbours": "4 Al at 1.86 to 1.97 Å", "Bader_charge_e": -1.67}]}, {"line": "Al 2p", "atom": "Al6", "which": "the Al whose bonds the defect changes most, or one of several such, which is on or near a site of its own, 2.2 Å from the nearest part of the defect", "neighbours_in_r²SCAN": "5 O at 1.70 to 2.01 Å and 1 C at 2.18 Å", "Bader_charge_in_r²SCAN_e": 2.49, "against": "the line of Al in the perfect crystal", "shift_eV": {"r²SCAN": 2.27, "HSE06": 2.27, "PBEsol": 2.2}, "agreement_between_methods": "The three methods agree on the sign. They span 0.07 eV, or 3% of their mean size.", "parts_in_r²SCAN_eV": {"initial_state": 2.25, "screening": 0.02}, "alignment_and_images_included_in_r²SCAN_eV": 1.38, "reference_sites_in_r²SCAN": [{"neighbours": "6 O at 1.86 to 1.97 Å", "Bader_charge_e": 2.51}]}], "structure_in_r²SCAN": {"shape": "One C lies between the sites, with 4 O at 1.37 to 1.43 Å and 2 Al at 2.18 to 2.24 Å. Of the host's other atoms, these have drawn apart: Al–O from 1.86 to 2.49 Å.", "largest_force_eV_per_Å": 0.02, "triplet_above_the_closed_shell_at_this_structure_and_k_point_eV": 7.19, "nearest_and_most_shifted_atoms": {"columns": "atom, x, y and z (Å from the defect's middle), Bader charge (e), and initial-state shift (eV; Al 2p, C 1s and O 1s) from its own site in the perfect crystal, or for one of the defect's own atoms from its reference", "rows": ["C1 0.000 0.000 0.000 +2.10 +1.98", "O2 0.549 1.189 -0.418 -1.42 +4.15", "O3 0.574 -1.110 -0.586 -1.42 +4.24", "O4 -0.110 -0.089 1.374 -1.40 +4.19", "O5 -1.370 0.017 -0.424 -1.40 +3.86", "Al6 -1.210 1.778 0.355 +2.49 +2.25", "Al7 -1.197 -1.644 0.944 +2.49 +2.16", "Al8 1.590 0.090 -1.690 +2.50 +1.72", "Al9 -1.038 -1.313 -2.073 +2.50 +1.98", "O10 -0.057 0.074 -2.776 -1.66 +1.64", "Al11 1.494 0.031 2.483 +2.51 +1.48", "O12 2.137 -1.438 1.567 -1.67 +1.35", "O13 -1.708 -2.479 -0.592 -1.67 +2.05", "O14 2.276 1.435 1.568 -1.66 +1.42", "O15 3.050 -0.022 -0.639 -1.66 +1.32", "O16 -0.264 2.677 1.596 -1.67 +2.17"]}, "references": {"C_Al(+1)": "One C lies 0.86 Å from a 6-fold site of Al, with 3 O at 1.30 Å."}, "primitive_cell_Å": ["-4.7596 0.0000 0.0000", "2.3798 -4.1219 0.0000", "-2.3798 1.3740 4.3321"], "supercell_matrix": [[-2, -3, -1], [0, 2, -1], [3, 0, -1]], "nearest_image_Å": 12.7}, "run_times": ["r²SCAN relaxation in VASP, with core levels and a triplet's single point, 2 runs (190 to 191 atoms): 694 to 923 s each on 16 vCPUs (AMD EPYC).", "r²SCAN relaxation of the perfect cell in VASP, with core levels and Bader charges (190 atoms): 284 s on 16 vCPUs (AMD EPYC).", "r²SCAN single point in VASP, and its Bader charges in critic2, 3 runs (190 to 191 atoms): 224 to 296 s each on 16 vCPUs (AMD EPYC, Intel Xeon).", "r²SCAN single points without a core hole and with each, in VASP, from a semilocal warm-up, 4 runs (190 to 191 atoms): 305 to 899 s each on 16 vCPUs (AMD EPYC).", "HSE06 single point without a core hole, in VASP, from a semilocal warm-up, 3 runs (190 to 191 atoms): 979 to 1,166 s each on 16 vCPUs (AMD EPYC).", "HSE06 single point with a core hole, in VASP, from a semilocal warm-up, 6 runs (190 to 191 atoms): 1,090 to 1,529 s each on 16 vCPUs (AMD EPYC, Intel Xeon).", "PBEsol single points without a core hole and with each, in VASP, from a semilocal warm-up, 4 runs (190 to 191 atoms): 150 to 552 s each on 16 vCPUs (AMD EPYC).", "PBEsol single point without a core hole, in VASP, from a semilocal warm-up (190 atoms): 63 s on 16 vCPUs (Intel Xeon)."]}